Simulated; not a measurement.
{"material": "amorphous B₀.₉Ti₀.₁O₁.₅₅ on GaAs", "family": "amorphous insulators on silicon, germanium and other cubic channels", "design": {"channel": "GaAs", "host": "B", "guest": "Ti", "share": 0.1, "nitrogen": 0}, "what": "one cell of amorphous B₀.₉Ti₀.₁O₁.₅₅", "formula": "Ti5B46O79", "method": "Quenched from the melt with the learned potential PET-MAD, which also gave the vibrations, and relaxed with its cell in r²SCAN (our DFT code). The gap with vibrations is from one snapshot, so its difference from the gap at rest is noisy. A gap is at Γ. It passes over one filled level for every 20 anions, and up to as many empty ones that are spread over fewer than ten atoms. The optical permittivity is from r²SCAN in VASP.", "check_against_measurements": {"summary": "This method failed its check, against internal photoemission from one group on 12 channels and photoemission from seven groups on silicon. Between channels, a change in the insulator's conduction edge over the channel's valence edge was 0.68 eV off (root mean square), where 0.5 was allowed and predicting no change gives 0.70. A change of insulator was 0.69 eV off for electrons, against 0.64, and 0.87 for holes, against 0.92. Without silica, both were about twice as far off as predicting no change. Against internal photoemission, the conduction edges of insulators other than silica lay 0.5 eV too low on silicon, on average, and 0.5 eV too high on germanium. Barriers for holes were 0.7 eV too high on average, and Al₂O₃'s and HfO₂'s on silicon 0.9 to 2.3 eV too high. Nine of the alloy channels weren't compared, SiGe among them. The channel's gap, which the barrier for electrons subtracts, is unchecked, as are the density, the permittivity and the bonds.", "properties": {}}, "caveats": ["By our own rule, a cell is partly crystallised if its cations' strongest Bragg peak is over half a perfect crystal's. Glassy ones have 0.15 to 0.4 of it, and some lie between.", "The hybrid's gaps of these glasses can miss those of real films by about 2 eV either way. Silica's is 9.9 eV against a measured 8.9 (Afanas'ev and Stesmans, 2000)."], "quench_ps": 13.8, "partly_crystallised": false, "density_g_cm3": 1.523, "optical_permittivity_zz": 2.026, "gap_ev": {"r2scan": 4.799, "hse06": 6.194, "dielectric_dependent_pbe0": 9.693, "dielectric_dependent_pbe0_with_vibrations": 8.91}, "cations": {"B": {"anions_around": 3.0, "median_bond_angstrom": 1.365}, "Ti": {"anions_around": 4.0, "median_bond_angstrom": 1.805}}, "largest_force_left_ev_angstrom": 0.272, "structure_from_learned_potential": {"lattice_angstrom": [[12.513, 0.0, 0.0], [0.0, 12.513, 0.0], [0.0, 0.0, 12.513]], "sites_fractional": [["Ti", 0.216, 0.5443, 0.5679], ["O", 0.5789, 0.6888, 0.8551], ["O", 0.7094, 0.2634, 0.7776], ["B", 0.2188, 0.9879, 0.6984], ["B", 0.1125, 0.3457, 0.6152], ["B", 0.9879, 0.6165, 0.2659], ["O", 0.1203, 0.2622, 0.6855], ["O", 0.0572, 0.2012, 0.3691], ["Ti", 0.6048, 0.1657, 0.7743], ["O", 0.5587, 0.9059, 0.6121], ["O", 0.4393, 0.7677, 0.6671], ["B", 0.6385, 0.7024, 0.2883], ["O", 0.1943, 0.931, 0.607], ["O", 0.3356, 0.2938, 0.754], ["Ti", 0.553, 0.862, 0.9341], ["O", 0.1809, 0.2781, 0.058], ["O", 0.6857, 0.7242, 0.3836], ["O", 0.9986, 0.6984, 0.3369], ["B", 0.5113, 0.8078, 0.5968], ["O", 0.1425, 0.4449, 0.6444], ["O", 0.3458, 0.3947, 0.3036], ["O", 0.5411, 0.7541, 0.506], ["B", 0.463, 0.6001, 0.2644], ["O", 0.9309, 0.6009, 0.9376], ["O", 0.4509, 0.1112, 0.2521], ["B", 0.7667, 0.8913, 0.0377], ["O", 0.7549, 0.6235, 0.8702], ["B", 0.2636, 0.964, 0.0774], ["O", 0.7483, 0.4505, 0.2388], ["O", 0.3978, 0.5729, 0.3468], ["B", 0.4088, 0.0903, 0.1528], ["O", 0.0426, 0.8446, 0.532], ["B", 0.3854, 0.6769, 0.6972], ["B", 0.8252, 0.6209, 0.9532], ["Ti", 0.0066, 0.7131, 0.4814], ["B", 0.9429, 0.8735, 0.1023], ["O", 0.166, 0.3359, 0.2876], ["B", 0.5125, 0.5527, 0.0772], ["B", 0.6294, 0.3595, 0.4834], ["O", 0.5158, 0.9798, 0.0043], ["B", 0.0966, 0.8823, 0.6173], ["B", 0.7564, 0.4334, 0.615], ["B", 0.6988, 0.648, 0.1079], ["O", 0.3028, 0.2106, 0.311], ["B", 0.6455, 0.7322, 0.4852], ["O", 0.8232, 0.1053, 0.2242], ["O", 0.1145, 0.5974, 0.8991], ["O", 0.8665, 0.847, 0.0285], ["B", 0.0808, 0.222, 0.4732], ["O", 0.9992, 0.2656, 0.0064], ["O", 0.0254, 0.8045, 0.1114], ["O", 0.6846, 0.8388, 0.992], ["O", 0.75, 0.5338, 0.574], ["B", 0.0761, 0.2606, 0.0833], ["O", 0.7539, 0.984, 0.096], ["B", 0.0696, 0.8241, 0.814], ["B", 0.5182, 0.4598, 0.9006], ["B", 0.8361, 0.0187, 0.1609], ["B", 0.3757, 0.3282, 0.8495], ["B", 0.4673, 0.6951, 0.8666], ["B", 0.2284, 0.9233, 0.8826], ["B", 0.0176, 0.6457, 0.8905], ["O", 0.0448, 0.2326, 0.1849], ["O", 0.0793, 0.3252, 0.5113], ["O", 0.5546, 0.1389, 0.9074], ["B", 0.2231, 0.3358, 0.975], ["O", 0.5282, 0.3435, 0.5217], ["O", 0.711, 0.3528, 0.5567], ["O", 0.2793, 0.9663, 0.9688], ["O", 0.1381, 0.8605, 0.8932], ["O", 0.6477, 0.0449, 0.7061], ["B", 0.4516, 0.2699, 0.4979], ["O", 0.8967, 0.5559, 0.2708], ["O", 0.3156, 0.6248, 0.6349], ["O", 0.0549, 0.8781, 0.7202], ["O", 0.4366, 0.7669, 0.9408], ["B", 0.5893, 0.953, 0.7054], ["B", 0.7173, 0.3667, 0.3014], ["O", 0.474, 0.3772, 0.8462], ["O", 0.1085, 0.1395, 0.5405], ["O", 0.4548, 0.5485, 0.1685], ["O", 0.8198, 0.3645, 0.8931], ["O", 0.8966, 0.4368, 0.1192], ["B", 0.3976, 0.2542, 0.6738], ["O", 0.1907, 0.7209, 0.1314], ["O", 0.2701, 0.9421, 0.7832], ["B", 0.0903, 0.2559, 0.2813], ["O", 0.7158, 0.7163, 0.5673], ["B", 0.5082, 0.0885, 0.9915], ["O", 0.7554, 0.2651, 0.2892], ["O", 0.8947, 0.6539, 0.5511], ["B", 0.1472, 0.6202, 0.1323], ["O", 0.6085, 0.6039, 0.0641], ["O", 0.4544, 0.1432, 0.0682], ["O", 0.4901, 0.2015, 0.6953], ["B", 0.1333, 0.8133, 0.122], ["O", 0.3268, 0.02, 0.1456], ["B", 0.1564, 0.5199, 0.9645], ["O", 0.7828, 0.2434, 0.1002], ["O", 0.8023, 0.4168, 0.7126], ["B", 0.4058, 0.1745, 0.3268], ["O", 0.0074, 0.7372, 0.8318], ["O", 0.1711, 0.4195, 0.9262], ["B", 0.7761, 0.3482, 0.794], ["O", 0.465, 0.2042, 0.4126], ["O", 0.323, 0.3104, 0.9422], ["O", 0.3664, 0.2621, 0.5683], ["O", 0.1889, 0.5436, 0.0658], ["O", 0.1814, 0.9099, 0.123], ["O", 0.19, 0.0924, 0.7087], ["O", 0.6113, 0.5009, 0.8601], ["O", 0.6435, 0.386, 0.3792], ["O", 0.4005, 0.6404, 0.8002], ["B", 0.8505, 0.4808, 0.207], ["B", 0.648, 0.6039, 0.8657], ["O", 0.9301, 0.9619, 0.1658], ["B", 0.7899, 0.6347, 0.566], ["B", 0.1383, 0.1629, 0.6438], ["O", 0.4711, 0.498, 0.9918], ["B", 0.339, 0.4834, 0.3667], ["O", 0.5325, 0.6815, 0.2811], ["O", 0.276, 0.4803, 0.4549], ["O", 0.1192, 0.6354, 0.5179], ["B", 0.2711, 0.3145, 0.3021], ["O", 0.5617, 0.9079, 0.8007], ["O", 0.0655, 0.588, 0.1953], ["Ti", 0.8706, 0.3294, 0.0237], ["O", 0.7939, 0.632, 0.0576], ["B", 0.7865, 0.2053, 0.203], ["O", 0.7044, 0.7033, 0.2012]]}, "structure_after_r2scan": {"lattice_angstrom": [[13.197, -1.113, -0.105], [-1.113, 13.728, -0.235], [-0.105, -0.235, 12.13]], "sites_fractional": [["Ti", 0.2193, 0.5828, 0.556], ["O", 0.6107, 0.6684, 0.8774], ["O", 0.6682, 0.2637, 0.7858], ["B", 0.1073, 0.0489, 0.7139], ["B", 0.1219, 0.3838, 0.6003], ["B", 0.9829, 0.5978, 0.2746], ["O", 0.1047, 0.3108, 0.6751], ["O", 0.0779, 0.2412, 0.3427], ["Ti", 0.5662, 0.1601, 0.7683], ["O", 0.6199, 0.8967, 0.6234], ["O", 0.4751, 0.7737, 0.6414], ["B", 0.6771, 0.6542, 0.3108], ["O", 0.0799, 0.9912, 0.6211], ["O", 0.3281, 0.2844, 0.7163], ["Ti", 0.553, 0.8793, 0.9396], ["O", 0.1571, 0.3323, 0.0206], ["O", 0.7207, 0.6663, 0.4133], ["O", 0.0082, 0.6874, 0.3287], ["B", 0.5715, 0.8023, 0.603], ["O", 0.1569, 0.4786, 0.6315], ["O", 0.3659, 0.4315, 0.3305], ["O", 0.615, 0.74, 0.5365], ["B", 0.4889, 0.6106, 0.2594], ["O", 0.9316, 0.5846, 0.9315], ["O", 0.4049, 0.1275, 0.2455], ["B", 0.7462, 0.8888, 0.0797], ["O", 0.7632, 0.6019, 0.8739], ["B", 0.2178, 0.9519, 0.0813], ["O", 0.8237, 0.3745, 0.3575], ["O", 0.4116, 0.6045, 0.3331], ["B", 0.3662, 0.0795, 0.1496], ["O", 0.0539, 0.8524, 0.4977], ["B", 0.4214, 0.6863, 0.6754], ["B", 0.8337, 0.5967, 0.9547], ["Ti", 0.0228, 0.718, 0.476], ["B", 0.9155, 0.8537, 0.1057], ["O", 0.1992, 0.3675, 0.2659], ["B", 0.5287, 0.5387, 0.0733], ["B", 0.6718, 0.3243, 0.5185], ["O", 0.4717, 0.9653, 0.9872], ["B", 0.0653, 0.8918, 0.6023], ["B", 0.7889, 0.441, 0.6676], ["B", 0.725, 0.597, 0.1216], ["O", 0.3203, 0.2621, 0.2722], ["B", 0.6902, 0.6864, 0.5181], ["O", 0.9045, 0.0995, 0.2125], ["O", 0.0941, 0.5873, 0.8544], ["O", 0.8144, 0.8234, 0.0733], ["B", 0.0905, 0.2625, 0.4526], ["O", 0.9796, 0.3467, 0.0035], ["O", 0.9803, 0.7881, 0.0916], ["O", 0.649, 0.8625, 0.041], ["O", 0.8441, 0.5313, 0.6478], ["B", 0.0629, 0.3308, 0.0635], ["O", 0.7771, 0.9816, 0.1254], ["B", 0.0542, 0.7978, 0.7909], ["B", 0.5114, 0.4566, 0.8859], ["B", 0.877, 0.0105, 0.1626], ["B", 0.3554, 0.3354, 0.8142], ["B", 0.5169, 0.6871, 0.8444], ["B", 0.1547, 0.9493, 0.8843], ["B", 0.0071, 0.6274, 0.866], ["O", 0.0444, 0.3029, 0.171], ["O", 0.1057, 0.3594, 0.4892], ["O", 0.5157, 0.1165, 0.8971], ["B", 0.2082, 0.3753, 0.9328], ["O", 0.5695, 0.3242, 0.5304], ["O", 0.7365, 0.3886, 0.5832], ["O", 0.2157, 0.9811, 0.9744], ["O", 0.1044, 0.8536, 0.8775], ["O", 0.6115, 0.0566, 0.6978], ["B", 0.4814, 0.2806, 0.4768], ["O", 0.9144, 0.5269, 0.322], ["O", 0.3277, 0.6505, 0.6327], ["O", 0.0577, 0.8253, 0.6846], ["O", 0.4776, 0.7604, 0.8992], ["B", 0.6141, 0.9596, 0.7122], ["B", 0.7816, 0.2786, 0.3702], ["O", 0.4553, 0.3827, 0.8232], ["O", 0.0878, 0.1894, 0.5271], ["O", 0.4709, 0.5622, 0.1589], ["O", 0.7619, 0.3385, 0.9429], ["O", 0.8421, 0.4196, 0.1704], ["B", 0.3965, 0.2493, 0.6483], ["O", 0.1219, 0.7066, 0.0812], ["O", 0.1465, 0.0165, 0.8076], ["B", 0.109, 0.3033, 0.2595], ["O", 0.7363, 0.6463, 0.603], ["B", 0.466, 0.0635, 0.9791], ["O", 0.8142, 0.2012, 0.3171], ["O", 0.9096, 0.6699, 0.5485], ["B", 0.0912, 0.6095, 0.0998], ["O", 0.6333, 0.5584, 0.0706], ["O", 0.414, 0.1098, 0.0543], ["O", 0.462, 0.1917, 0.6878], ["B", 0.0844, 0.7925, 0.0975], ["O", 0.2866, 0.004, 0.1554], ["B", 0.135, 0.5281, 0.9254], ["O", 0.8229, 0.2158, 0.1214], ["O", 0.7971, 0.4064, 0.7706], ["B", 0.401, 0.2154, 0.2963], ["O", 0.9965, 0.71, 0.8113], ["O", 0.1852, 0.4568, 0.8835], ["B", 0.7412, 0.3361, 0.8316], ["O", 0.479, 0.2548, 0.3683], ["O", 0.2883, 0.3341, 0.8966], ["O", 0.3936, 0.2665, 0.5377], ["O", 0.1301, 0.5404, 0.0369], ["O", 0.1512, 0.8764, 0.1198], ["O", 0.099, 0.1462, 0.7163], ["O", 0.6052, 0.4954, 0.847], ["O", 0.7067, 0.2594, 0.4462], ["O", 0.4644, 0.6372, 0.7561], ["B", 0.8619, 0.4394, 0.2805], ["B", 0.659, 0.588, 0.8685], ["O", 0.9469, 0.9473, 0.1493], ["B", 0.8301, 0.6141, 0.5978], ["B", 0.0963, 0.2142, 0.6383], ["O", 0.4761, 0.4893, 0.9845], ["B", 0.3463, 0.5233, 0.3636], ["O", 0.5789, 0.6678, 0.2912], ["O", 0.2688, 0.5349, 0.4318], ["O", 0.128, 0.6609, 0.5231], ["B", 0.2958, 0.3535, 0.2921], ["O", 0.6145, 0.9244, 0.8169], ["O", 0.0295, 0.5722, 0.1815], ["Ti", 0.8502, 0.3328, 0.0567], ["O", 0.8124, 0.6012, 0.0643], ["B", 0.8471, 0.1741, 0.2168], ["O", 0.7379, 0.6271, 0.2296]]}, "run_times": ["r²SCAN and HSE06 on the channel's crystal in our DFT code (8 atoms): 46 s on 16 vCPUs (Intel Xeon).", "melt, quench and vibrations of the glass with PET-MAD, 6 runs (130 atoms): 2,050 to 2,421 s each on 4 vCPUs (Intel Xeon).", "r²SCAN relaxation of the glass in our DFT code, 6 runs (130 atoms): 234 to 874 s each on 16 vCPUs (AMD EPYC).", "levels of the glass in our DFT code, once with HSE06 and twice with dielectric-dependent PBE0, 6 runs (130 atoms): 256 to 439 s each on 16 vCPUs (AMD EPYC).", "melt and quench of the insulator on the channel with PET-MAD, 10 runs (258 atoms): 998 to 2,113 s each on 16 vCPUs (AMD EPYC, Intel Xeon).", "r²SCAN relaxation of the stack in our DFT code, 10 runs (258 atoms): 257 to 574 s each on 16 vCPUs (AMD EPYC, Intel Xeon)."]}